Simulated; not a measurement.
{"formula": "TlAg2HfCl8", "space_group": "P-1", "property": "relaxed structure and formation energy", "method": {"name": "r²SCAN+rVV10", "program": "our DFT code"}, "notes": ["The values with spin–orbit coupling rest on a further run, with no atom moved. All the others leave it out. In our tests on six compounds, our DFT code and VASP differed by 0.01 eV per atom on average in the coupling's effect on the formation energy.", "The hull is built from a list of measured and predicted phases of these elements, in the same method. Most of those were relaxed by a learned potential and then loosely by DFT, which in a few left the potential's cell as it was.", "In our tests the cohesive energies of 22 transition metals missed by 0.4 eV per atom on average, and a compound carries its elements' errors in proportion.", "Without spin–orbit coupling, which lowers free atoms of Tl, Pb, Bi and Po, the cohesive energy is too high.", "The states at the Fermi level are averaged over about 0.1 eV.", "A label such as Cl1 counts that element's sites, in the structure's order.", "The formation energy is relative to hcp Tl, fcc Ag, hcp Hf and Cl₂ molecules.", "Our list of phases has no other structure of this formula, so none was compared."], "caution": "Some of these results are doubtful; see the notes after them.", "structure": {"cell": {"a": 5.961, "b": 6.301, "c": 8.288, "alpha": 92.04, "beta": 91.7, "gamma": 92.16}, "sites": [["Tl", "1a", 0, 0, 0], ["Ag", "2i", 0.4622, 0.4805, 0.7529], ["Hf", "1b", 0, 0, 0.5], ["Cl", "2i", 0.2179, 0.8275, 0.2898], ["Cl", "2i", 0.2445, 0.8579, 0.7102], ["Cl", "2i", 0.2493, 0.3202, 0.4921], ["Cl", "2i", 0.2924, 0.3327, 0.0153]], "relaxed_in": "r²SCAN+rVV10", "before_relaxation": {"source": "a calculated one from the Alexandria database", "space_group": "P-1", "cell": {"a": 6.448, "b": 6.542, "c": 8.456, "alpha": 95.49, "beta": 95.45, "gamma": 92.91}, "sites": [["Tl", "1a", 0, 0, 0], ["Ag", "2i", 0.4509, 0.4521, 0.7732], ["Hf", "1b", 0, 0, 0.5], ["Cl", "2i", 0.1777, 0.8089, 0.2928], ["Cl", "2i", 0.2088, 0.841, 0.7085], ["Cl", "2i", 0.2698, 0.2878, 0.5117], ["Cl", "2i", 0.3099, 0.3196, 0.0269]]}}, "values": {"formation_energy_eV_per_atom": -1.35, "energy_above_hull_meV_per_atom": 62, "cohesive_energy_eV_per_atom": 3.51, "band_gap_eV": 0.0, "states_at_fermi_level_per_eV_per_atom": 0.17, "unenhanced_sommerfeld_coefficient_mJ_per_K2_per_mol_of_atoms": 0.41, "density_g_per_cm3": 4.71, "volume_Å3_per_atom": 25.9, "magnetic_order": "none", "formation_energy_with_spin_orbit_eV_per_atom": -1.335, "band_gap_with_spin_orbit_eV": 0.0, "states_at_fermi_level_with_spin_orbit_per_eV_per_atom": 0.18, "dimensions_of_bonding": 3, "is_polar": false, "nearest_neighbours_Å": {"Hf–Cl": 2.45, "Ag–Cl": 2.6, "Tl–Cl": 2.67}, "neighbours": {"Tl": "6 Cl (2 at 2.67, 2 at 2.96 and 2 at 2.97 Å)", "Ag": "6 Cl at 2.60 to 2.98 Å [AgCl₆ octahedron, uneven bonds, angles 76 to 112°]", "Hf": "6 Cl (4 at 2.45 and 2 at 2.46 Å) [HfCl₆ octahedron]", "Cl1 and Cl2": "1 Hf at 2.45 Å, 1 Ag at 2.78 to 2.79 Å and 1 Tl at 2.96 to 2.97 Å", "Cl3": "1 Hf at 2.46 Å and 2 Ag at 2.62 and 2.98 Å", "Cl4": "2 Ag at 2.60 and 2.61 Å and 1 Tl at 2.67 Å"}, "lowest_mixture_of_other_formulas": [{"formula": "Ag2HfCl6", "space_group": "P2_1/c", "share_of_atoms": 0.525, "formation_energy_eV_per_atom": -1.516, "structure_is_from": "Alexandria"}, {"formula": "Tl2HfCl6", "space_group": "P2_1/c", "share_of_atoms": 0.225, "formation_energy_eV_per_atom": -1.836, "structure_is_from": "Alexandria"}, {"formula": "TlCl3", "space_group": "C2/m", "share_of_atoms": 0.133, "formation_energy_eV_per_atom": -0.939, "structure_is_from": "the Materials Project"}, {"formula": "Ag3Cl4", "space_group": "P-1", "share_of_atoms": 0.117, "formation_energy_eV_per_atom": -0.66, "structure_is_by_analogy": true}], "energy_above_that_mixture_meV_per_atom": 62}, "notes_on_the_results": {"notes": ["DFT reaches this structure both by itself and after a learned potential has taken the relaxation's first steps. No distortion of lower symmetry was looked for, except any that an order of spins or orbitals brings, so the crystal may be unstable against one.", "Through its 6 Cl, Tl shares edges with 2 Hf, and corners with 8 Ag. Through its 6 Cl, Ag shares edges with 2 Ag, and corners with 4 Tl and 4 Hf. Through its 6 Cl, Hf shares edges with 2 Tl, and corners with 8 Ag.", "The crystal's strongest bonds, judged by their lengths, formed layers before its relaxation, and now form a three-dimensional network. A bond that joins them, Ag–Cl, has shortened from 3.12 to 2.78 Å.", "No lower state came from starting with parallel or opposed spins. The first, coarse run had moments, which died in the relaxation.", "Its Fermi level lies about 0.5 eV below a gap of about 2.0 eV, with 1 hole between them for every 12 atoms.", "In our runs, under 1% of the halogen-rich crystals that began from a measured structure were metals without moments. So the real crystal may distort, split its valences or take moments, and have a gap, though HSE06 seldom opened one in such a metal's own structure."], "on_the_method": {"known_error": "On compounds with a large volume per atom in our tests, it missed measured formation enthalpies by 0.06 eV per atom and volumes by 1.7% on average. Its competing phases and elements may have used any of our builds. Put on one zero, their energies agreed within 0.13 meV per atom in nine of ten, but about one magnetic run in fifty ended in another state."}}, "run_times": {"relaxation_and_ground_state": ["The learned potential PET-MAD, first guess at the structure, which DFT may not use (12 atoms): 19 s on 4 vCPUs (AMD EPYC).", "Our DFT code, r²SCAN+rVV10 single point, 13 runs: from 9 s (12 atoms, 30 k-points, spin-polarised) to 41 s (12 atoms, 96 k-points, spin-polarised, light settings) on 16 vCPUs (Intel Xeon), summing to 3.9 min.", "Our DFT code, r²SCAN+rVV10 relaxation, 4 runs (12 atoms): from 12 s (60 k-points, 2 steps) to 2.3 min (120 k-points, spin-polarised, 12 steps) on 16 vCPUs (Intel Xeon), summing to 4.9 min.", "Our DFT code, r²SCAN+rVV10 single point with band energies (12 atoms, 150 k-points, bands at 386 k-points): 28 s on 16 vCPUs (Intel Xeon).", "Our DFT code, r²SCAN+rVV10 single point with density of states (12 atoms, 64 k-points, 512-point k-mesh for the density of states): 24 s on 16 vCPUs (Intel Xeon).", "Our DFT code, r²SCAN+rVV10+SOC single point with density of states (12 atoms, 64 k-points, 512-point k-mesh for the density of states): 87 s on 16 vCPUs (Intel Xeon).", "Together these used 3.0 vCPU-hours."]}}